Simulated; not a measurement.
{"formula": "C5H4CoNO3P", "space_group": "P2_1/c", "property": "phonon spectrum", "method": {"name": "harmonic phonons by finite displacements in r²SCAN+rVV10", "program": "The DFT code for the forces and phonopy 4.13 for the interpolation, with our own scripts for the force constants and sums", "known_error": "In our tests of r²SCAN on magnetic insulators, mostly with a U, the highest optical frequency at Γ, without any longitudinal shift, was typically 1% from the measured one and at worst 35% (17 crystals), and the entropy, which lacks the spins' part, up to 22% too low (4)."}, "notes": ["The force constants are from frozen waves at 8 distinct wavevectors, on a superlattice that is at least 10 Å across.", "Its magnetic state has less symmetry than its space group, as has any distortion that comes with it, which can split modes, and where it makes two kinds of one named point, the softer is listed.", "The LO–TO splitting is from Born charges and ε∞ found by perturbation theory with PBEsol+U, on the crystal as relaxed in PBEsol+U, with a U of 3.32 eV on Co, so the longitudinal modes and the highest frequency are less sure than the rest.", "The sums over the modes are given whether or not the crystal survives to each temperature, and leave out anharmonicity, thermal expansion and the spins' part.", "The forces are those of its calculated ferrimagnetic order at 0 K.", "An instability between the calculated wavevectors could be missed, as could a weak one to a uniform strain.", "The Debye temperature is that of a Debye spectrum with the same mean frequency, and can lie far from the usual one, which rests on the sound waves.", "The dispersion's lines are in the reciprocal axes of the conventional cell, and run from Γ up to the wave that doubles the primitive cell. A point with * is interpolated, which is least sure for the lowest branches, and can make a real mode imaginary. At ζ = 0 the longitudinal modes have their shift for that direction. The moments make some equivalent directions unlike. Each line is only one of those, and its indices don't say which. Only the lowest and the highest modes are listed, and … stands for the rest.", "Wavevectors q are in the reciprocal axes of the conventional cell.", "The remaining notes are on the crystal's structure and ground state.", "Without a U, the gap in r²SCAN+rVV10 of a compound with moments on an open d shell can be several times too narrow.", "r²SCAN+rVV10 can choose the wrong magnetic order, or give one to a crystal that really has none."], "caution": "Some of these results are doubtful; see the notes after them.", "structure": {"cell": {"a": 5.095, "b": 14.837, "c": 9.504, "beta": 118.65}, "sites": [["N", "4e", 0.2211, 0.1019, 0.1509], ["H", "4e", 0.0263, 0.5533, 0.0895], ["H", "4e", -0.0025, 0.1769, 0.2441], ["H", "4e", 0.1684, 0.6, 0.8928], ["H", "4e", 0.434, 0.0174, 0.0675], ["Co", "4e", 0.2125, 0.2031, 0.0084], ["C", "4e", 0.0763, 0.041, 0.3357], ["C", "4e", 0.0932, 0.1115, 0.2448], ["C", "4e", 0.1885, 0.5428, 0.8272], ["C", "4e", 0.3218, 0.5534, 0.7294], ["C", "4e", 0.3342, 0.0212, 0.1451], ["P", "4e", 0.4553, 0.6626, 0.7066], ["O", "4e", 0.1935, 0.7277, 0.6586], ["O", "4e", 0.2854, 0.1875, 0.6299], ["O", "4e", 0.4523, 0.1504, 0.9229]], "relaxed_in": "r²SCAN+rVV10", "starting_structure": "a measured one from the Crystallography Open Database"}, "values": {"has_imaginary_modes": null, "highest_frequency_cm-1": 3251, "optical_frequencies_at_gamma_cm-1": [44, 53, 53, 57, 83, 87, 89, 91, 93, 94, 94, 100, 102, 110, 112, 120, 123, 128, 135, 144, 145, 151, 157, 159, 162, 166, 169, 177, 183, 218, 218, 219, 224, 230, 233, 243, 247, 261, 262, 270, 272, 281, 286, 286, 287, 338, 344, 345, 352, 366, 367, 386, 386, 387, 393, 400, 401, 408, 416, 420, 422, 481, 482, 483, 490, 533, 535, 537, 543, 565, 568, 572, 576, 597, 600, 600, 619, 668, 668, 671, 671, 717, 718, 724, 724, 760, 762, 765, 766, 818, 818, 830, 830, 920, 920, 952, 952, 990, 991, 992, 993, 993, 1000, 1002, 1013, 1020, 1020, 1021, 1021, 1048, 1048, 1052, 1052, 1058, 1058, 1071, 1071, 1074, 1077, 1080, 1084, 1084, 1086, 1120, 1130, 1136, 1139, 1142, 1142, 1160, 1160, 1161, 1162, 1216, 1220, 1221, 1224, 1314, 1314, 1317, 1317, 1338, 1339, 1348, 1348, 1437, 1437, 1442, 1442, 1491, 1491, 1495, 1495, 1593, 1593, 1596, 1596, 1619, 1619, 1621, 1621, 3149, 3149, 3150, 3150, 3172, 3172, 3172, 3173, 3207, 3207, 3208, 3208, 3238, 3238, 3250, 3250], "frequencies_at_zone_boundary_cm-1": {"q = (1/2, 1/2, 1/2)": [11, 12, 63, 63, 67, 67, 70, 70, 81, 81, 96, 96, 101, 101, 113, 113, 116, 116, 124, 124, 139, 139, 140, 140, 151, 151, 155, 155, 162, 162, 177, 178, 205, 205, 218, 218, 237, 237, 249, 249, 256, 256, 267, 267, 280, 280, 280, 280, 343, 343, 346, 346, 378, 378, 381, 381, 398, 398, 405, 405, 415, 415, 420, 420, 481, 481, 482, 482, 537, 537, 538, 538, 575, 575, 577, 577, 595, 595, 600, 600, 667, 667, 670, 670, 716, 716, 728, 728, 761, 761, 765, 765, 814, 814, 826, 826, 922, 922, 954, 954, 989, 990, 990, 990, 993, 993, 996, 997, 1019, 1019, 1020, 1020, 1049, 1049, 1052, 1052, 1070, 1070, 1070, 1070, 1078, 1078, 1082, 1082, 1122, 1123, 1125, 1125, 1143, 1143, 1144, 1144, 1159, 1159, 1162, 1162, 1220, 1220, 1225, 1225, 1315, 1315, 1316, 1316, 1338, 1338, 1348, 1348, 1437, 1437, 1441, 1441, 1492, 1492, 1496, 1496, 1594, 1594, 1597, 1597, 1618, 1618, 1620, 1620, 3149, 3149, 3150, 3150, 3172, 3172, 3172, 3173, 3207, 3207, 3208, 3208, 3237, 3237, 3250, 3250], "q = (1/2, 0, 1/2)": [16, 17, 60, 60, 66, 66, 73, 73, 86, 86, 93, 93, 104, 104, 110, 110, 114, 114, 127, 127, 132, 132, 142, 142, 146, 146, 155, 155, 168, 168, 177, 177, 206, 206, 219, 219, 235, 235, 251, 251, 254, 254, 268, 268, 276, 276, 283, 283, 343, 343, 346, 346, 377, 377, 383, 383, 398, 398, 405, 405, 414, 414, 420, 420, 480, 480, 483, 483, 536, 536, 539, 539, 575, 575, 578, 578, 594, 594, 600, 600, 667, 667, 670, 670, 716, 716, 728, 728, 761, 761, 765, 765, 814, 814, 826, 826, 922, 922, 954, 954, 989, 989, 991, 991, 993, 993, 996, 996, 1019, 1019, 1020, 1020, 1049, 1049, 1052, 1052, 1070, 1070, 1071, 1071, 1078, 1078, 1082, 1082, 1122, 1122, 1126, 1126, 1141, 1141, 1146, 1146, 1159, 1159, 1162, 1162, 1219, 1219, 1225, 1225, 1315, 1315, 1316, 1316, 1338, 1338, 1348, 1348, 1437, 1437, 1441, 1441, 1492, 1492, 1496, 1496, 1594, 1594, 1597, 1597, 1618, 1618, 1620, 1620, 3149, 3149, 3150, 3150, 3172, 3172, 3173, 3173, 3207, 3207, 3208, 3208, 3237, 3237, 3250, 3251], "q = (0, 1/2, 0)": [20, 20, 36, 36, 54, 54, 64, 64, 86, 86, 92, 92, 98, 98, 109, 109, 117, 117, 123, 123, 125, 125, 139, 139, 154, 154, 162, 162, 168, 168, 174, 174, 214, 214, 224, 224, 239, 239, 245, 245, 259, 259, 272, 272, 283, 283, 287, 287, 340, 340, 350, 350, 366, 367, 388, 388, 392, 392, 402, 402, 412, 412, 421, 421, 481, 481, 488, 488, 533, 533, 541, 541, 566, 566, 574, 574, 600, 600, 618, 619, 668, 668, 671, 671, 718, 718, 724, 724, 764, 764, 764, 764, 817, 818, 830, 830, 920, 920, 952, 952, 991, 991, 992, 992, 1001, 1001, 1013, 1013, 1020, 1020, 1022, 1022, 1048, 1048, 1052, 1052, 1058, 1058, 1071, 1071, 1075, 1075, 1083, 1083, 1085, 1085, 1126, 1126, 1138, 1138, 1142, 1142, 1160, 1160, 1162, 1162, 1218, 1218, 1223, 1223, 1314, 1314, 1317, 1317, 1338, 1338, 1348, 1348, 1437, 1437, 1442, 1442, 1491, 1491, 1495, 1495, 1593, 1593, 1596, 1596, 1619, 1619, 1622, 1622, 3149, 3149, 3150, 3150, 3172, 3172, 3173, 3173, 3207, 3207, 3208, 3208, 3238, 3238, 3250, 3250], "q = (1/2, 0, 0)": [21, 38, 52, 62, 65, 68, 69, 76, 80, 93, 96, 100, 101, 106, 108, 112, 113, 115, 123, 123, 126, 129, 141, 142, 144, 147, 155, 163, 165, 171, 176, 183, 197, 200, 217, 227, 238, 242, 246, 252, 256, 259, 260, 272, 274, 277, 281, 281, 343, 344, 346, 348, 372, 373, 382, 389, 398, 398, 405, 408, 413, 418, 419, 421, 476, 477, 483, 487, 535, 535, 542, 542, 573, 575, 577, 581, 592, 594, 597, 605, 666, 666, 671, 671, 718, 719, 725, 725, 761, 761, 766, 766, 815, 816, 825, 825, 923, 923, 953, 953, 987, 989, 990, 992, 992, 993, 997, 998, 1019, 1019, 1020, 1020, 1048, 1049, 1051, 1052, 1062, 1062, 1071, 1073, 1078, 1082, 1084, 1085, 1120, 1124, 1127, 1128, 1140, 1140, 1143, 1149, 1157, 1157, 1164, 1166, 1214, 1217, 1226, 1229, 1314, 1314, 1316, 1316, 1336, 1337, 1350, 1350, 1437, 1438, 1440, 1441, 1489, 1489, 1499, 1499, 1595, 1596, 1596, 1596, 1619, 1619, 1620, 1620, 3149, 3149, 3150, 3150, 3172, 3172, 3172, 3173, 3207, 3207, 3208, 3208, 3237, 3237, 3250, 3250], "q = (0, 0, 1/2)": [34, 34, 48, 48, 50, 50, 57, 57, 71, 71, 89, 89, 91, 91, 108, 108, 115, 115, 129, 130, 137, 137, 144, 144, 155, 155, 156, 156, 164, 164, 180, 180, 218, 218, 229, 229, 235, 235, 245, 245, 257, 258, 272, 272, 283, 283, 288, 288, 342, 342, 348, 348, 376, 376, 377, 377, 391, 391, 399, 399, 418, 418, 421, 421, 484, 484, 487, 487, 534, 534, 540, 540, 567, 567, 574, 574, 598, 598, 607, 607, 667, 667, 671, 671, 719, 719, 725, 725, 761, 761, 766, 766, 817, 817, 831, 831, 921, 921, 952, 952, 990, 990, 992, 992, 996, 996, 1001, 1001, 1020, 1020, 1021, 1021, 1048, 1049, 1051, 1051, 1066, 1066, 1069, 1069, 1074, 1075, 1085, 1085, 1110, 1110, 1126, 1126, 1138, 1138, 1142, 1142, 1158, 1158, 1166, 1166, 1212, 1212, 1227, 1227, 1313, 1313, 1318, 1318, 1336, 1336, 1350, 1350, 1438, 1438, 1441, 1441, 1488, 1488, 1497, 1498, 1594, 1594, 1595, 1595, 1620, 1620, 1621, 1621, 3149, 3149, 3150, 3150, 3172, 3172, 3172, 3173, 3207, 3207, 3208, 3208, 3238, 3238, 3250, 3250], "q = (0, 1/2, 1/2)": [38, 38, 38, 38, 48, 48, 57, 57, 88, 88, 88, 88, 94, 94, 106, 106, 121, 121, 122, 122, 136, 136, 140, 140, 155, 155, 155, 155, 173, 173, 173, 173, 213, 213, 229, 229, 240, 240, 240, 240, 267, 267, 267, 267, 283, 283, 287, 287, 342, 342, 348, 348, 376, 376, 377, 377, 392, 392, 399, 399, 418, 418, 419, 419, 485, 485, 486, 486, 534, 534, 540, 540, 566, 567, 574, 574, 600, 600, 606, 606, 667, 667, 671, 671, 719, 719, 725, 725, 763, 763, 764, 764, 817, 817, 831, 831, 921, 921, 952, 952, 990, 990, 992, 992, 997, 997, 1000, 1000, 1020, 1021, 1021, 1021, 1049, 1049, 1051, 1051, 1066, 1066, 1069, 1069, 1075, 1075, 1085, 1085, 1114, 1114, 1120, 1120, 1138, 1138, 1141, 1142, 1159, 1159, 1166, 1166, 1213, 1213, 1227, 1227, 1313, 1313, 1318, 1318, 1336, 1336, 1350, 1350, 1438, 1438, 1441, 1441, 1488, 1488, 1497, 1498, 1594, 1594, 1595, 1595, 1620, 1620, 1621, 1621, 3149, 3149, 3150, 3150, 3172, 3172, 3172, 3173, 3207, 3207, 3208, 3208, 3238, 3238, 3250, 3250], "q = (1/2, 1/2, 0)": [41, 41, 50, 50, 63, 63, 80, 80, 85, 85, 92, 92, 105, 106, 108, 108, 115, 115, 125, 125, 131, 132, 139, 139, 150, 150, 158, 159, 165, 165, 175, 175, 200, 200, 226, 226, 237, 237, 252, 252, 256, 256, 265, 265, 276, 276, 281, 281, 344, 344, 347, 347, 372, 373, 386, 386, 398, 398, 406, 406, 415, 415, 420, 420, 477, 477, 486, 486, 534, 534, 542, 542, 572, 572, 580, 580, 593, 593, 602, 602, 666, 666, 671, 671, 718, 718, 725, 725, 761, 761, 766, 766, 815, 815, 825, 825, 923, 923, 953, 953, 988, 988, 991, 991, 993, 993, 997, 997, 1019, 1019, 1020, 1020, 1048, 1048, 1051, 1051, 1062, 1062, 1071, 1072, 1080, 1080, 1085, 1085, 1123, 1123, 1127, 1127, 1140, 1140, 1146, 1146, 1157, 1157, 1165, 1165, 1216, 1216, 1228, 1228, 1314, 1314, 1316, 1316, 1337, 1337, 1350, 1350, 1438, 1438, 1441, 1441, 1489, 1489, 1499, 1499, 1595, 1595, 1596, 1596, 1619, 1619, 1620, 1620, 3149, 3149, 3150, 3150, 3172, 3172, 3172, 3173, 3207, 3207, 3208, 3208, 3237, 3237, 3250, 3251]}, "dispersion_cm-1": {"(ζ, 0, 0)": {"ζ = 0": [0, 0, 0, 44, 53, 53, 57, 83, 87, 89, 91, 94, 94, 95, 100, 102, 110, "…", 3208, 3208, 3238, 3238, 3250, 3250], "ζ = 1/4*": [30, 38, 49, 57, 59, 68, 76, 78, 81, 82, 88, 93, 96, 98, 106, "…", 3208, 3237, 3237, 3250, 3250], "ζ = 1/2": [21, 38, 52, 62, 65, 68, 69, 76, 80, 93, 96, 99, 101, 106, 108, "…", 3208, 3237, 3237, 3250, 3251]}, "(0, ζ, 0)": {"ζ = 0": [0, 0, 0, 44, 53, 53, 57, 83, 87, 89, 91, 93, 94, 95, 100, 102, 110, "…", 3208, 3238, 3238, 3250, 3250], "ζ = 1/4*": [11, 19, 20, 45, 52, 53, 56, 78, 81, 90, 91, 92, 96, 97, 106, "…", 3208, 3238, 3238, 3250, 3250], "ζ = 1/2": [20, 20, 36, 36, 54, 54, 63, 63, 86, 86, 92, 92, 98, 98, 109, 109, 117, 117, "…", 3207, 3208, 3208, 3238, 3238, 3250, 3250]}, "(0, 0, ζ)": {"ζ = 0": [0, 0, 0, 44, 53, 53, 57, 83, 87, 89, 91, 93, 94, 95, 100, 102, 110, "…", 3208, 3238, 3238, 3250, 3250], "ζ = 1/4*": [22, 27, 33, 45, 47, 49, 55, 72, 75, 85, 90, 90, 92, 96, 102, "…", 3208, 3238, 3238, 3250, 3250], "ζ = 1/2": [33, 34, 48, 49, 50, 50, 57, 57, 71, 71, 89, 89, 91, 91, 108, 108, 115, 115, 129, 130, "…", 3208, 3208, 3238, 3238, 3250, 3250]}}, "density_of_states": {"bin_width_cm-1": 200, "percent_of_modes": [18, 15, 11, 8, 8, 16, 7, 7, 2, 0, 0, 0, 0, 0, 0, 4, 4]}, "mean_frequency_cm-1": 932, "mean_frequency_by_element_cm-1": {"N": 740, "H": 1674, "Co": 212, "C": 852, "P": 614, "O": 488}, "debye_temperature_of_the_mean_frequency_K": 1789, "widest_gap_cm-1": 1527, "branch_groups": [{"branches": 32, "range_cm-1": [0, 188], "kinetic_energy_percent": {"C": 31, "O": 31, "Co": 18}}, {"branches": 16, "range_cm-1": [197, 296], "kinetic_energy_percent": {"C": 39, "Co": 26, "O": 19}}, {"branches": 4, "range_cm-1": [338, 353], "kinetic_energy_percent": {"O": 51, "C": 19, "Co": 12}}, {"branches": 12, "range_cm-1": [366, 423], "kinetic_energy_percent": {"O": 46, "C": 25, "H": 10}}, {"branches": 4, "range_cm-1": [476, 493], "kinetic_energy_percent": {"C": 35, "O": 34, "N": 13}}, {"branches": 4, "range_cm-1": [531, 544], "kinetic_energy_percent": {"P": 42, "O": 41, "C": 12}}, {"branches": 4, "range_cm-1": [565, 581], "kinetic_energy_percent": {"O": 40, "C": 25, "P": 20}}, {"branches": 4, "range_cm-1": [592, 619], "kinetic_energy_percent": {"O": 59, "P": 26}}, {"branches": 4, "range_cm-1": [666, 671], "kinetic_energy_percent": {"C": 69, "N": 24}}, {"branches": 4, "range_cm-1": [716, 730], "kinetic_energy_percent": {"C": 43, "H": 40, "N": 16}}, {"branches": 4, "range_cm-1": [760, 766], "kinetic_energy_percent": {"C": 64, "N": 16}}, {"branches": 2, "range_cm-1": [814, 818], "kinetic_energy_percent": {"H": 62, "C": 33}}, {"branches": 2, "range_cm-1": [825, 833], "kinetic_energy_percent": {"H": 65, "C": 30}}, {"branches": 2, "range_cm-1": [920, 923], "kinetic_energy_percent": {"H": 65, "C": 34}}, {"branches": 2, "range_cm-1": [952, 954], "kinetic_energy_percent": {"H": 71, "C": 28}}, {"branches": 12, "range_cm-1": [987, 1022], "kinetic_energy_percent": {"H": 48, "O": 28, "C": 20}}, {"branches": 16, "range_cm-1": [1048, 1130], "kinetic_energy_percent": {"C": 32, "O": 28, "P": 19, "H": 14}}, {"branches": 4, "range_cm-1": [1136, 1149], "kinetic_energy_percent": {"H": 50, "C": 33}}, {"branches": 4, "range_cm-1": [1157, 1167], "kinetic_energy_percent": {"C": 57, "H": 26, "N": 10}}, {"branches": 4, "range_cm-1": [1212, 1229], "kinetic_energy_percent": {"H": 74, "C": 24}}, {"branches": 4, "range_cm-1": [1313, 1318], "kinetic_energy_percent": {"C": 59, "N": 27, "H": 13}}, {"branches": 2, "range_cm-1": [1336, 1339], "kinetic_energy_percent": {"H": 63, "C": 34}}, {"branches": 2, "range_cm-1": [1348, 1350], "kinetic_energy_percent": {"H": 73, "C": 26}}, {"branches": 4, "range_cm-1": [1437, 1442], "kinetic_energy_percent": {"C": 45, "H": 38, "N": 17}}, {"branches": 4, "range_cm-1": [1488, 1499], "kinetic_energy_percent": {"C": 52, "H": 43}}, {"branches": 4, "range_cm-1": [1593, 1597], "kinetic_energy_percent": {"C": 75, "H": 16}}, {"branches": 4, "range_cm-1": [1618, 1622], "kinetic_energy_percent": {"C": 83, "H": 12}}, {"branches": 4, "range_cm-1": [3149, 3150], "kinetic_energy_percent": {"H": 92}}, {"branches": 4, "range_cm-1": [3172, 3174], "kinetic_energy_percent": {"H": 91}}, {"branches": 4, "range_cm-1": [3207, 3208], "kinetic_energy_percent": {"H": 92}}, {"branches": 2, "range_cm-1": [3237, 3238], "kinetic_energy_percent": {"H": 92}}, {"branches": 2, "range_cm-1": [3250, 3251], "kinetic_energy_percent": {"H": 92}}], "zero_point_energy_meV_per_atom": 173.4, "vibrational_free_energy_meV_per_atom": {"50 K": 173, "100 K": 172, "200 K": 166, "298 K": 155, "600 K": 102, "1000 K": -11}, "vibrational_entropy_J_per_K_mol_atoms": {"50 K": 1.3, "100 K": 3.7, "200 K": 8.1, "298 K": 12.0, "600 K": 21.9, "1000 K": 31.7}, "isochoric_heat_capacity_J_per_K_mol_atoms": {"50 K": 2.3, "100 K": 4.7, "200 K": 8.3, "298 K": 11.2, "600 K": 17.2, "1000 K": 20.7}, "isochoric_specific_heat_at_298_K_J_per_g_K": 0.776, "mean_on_site_force_constant_N_per_m": {"N": 643, "H": 232, "Co": 220, "C": 786, "P": 944, "O": 340}, "rms_displacement_along_one_axis_at_298_K_Å": null, "rms_displacement_along_one_axis_at_0_K_Å": null, "rms_displacement_by_axis_at_298_K_Å": null}, "ground_state": {"method": "r²SCAN+rVV10", "program": "dft", "energy_above_hull_meV_per_atom": 198, "magnetic_order": "ferrimagnetic", "kind_of_order_is_decided_in_this_method": false}, "notes_on_the_results": {"notes": ["The mode of 11 cm⁻¹ at q = (1/2, 1/2, 1/2) is within the calculation's noise of zero, and so might be imaginary.", "The optical frequencies at Γ are without the shift of the longitudinal modes, which takes none above the highest.", "The zone's boundary is listed only where a wave doubles the cell. The softest mode there has 56% of its kinetic energy on C and 15% on H. H moves furthest.", "A mode at Γ or on the zone's boundary is too soft, beside the calculation's noise, to be sure of its frequency or that it's real, so the displacements are unsettled and may be far off, and the sums at 50 to 200 K are less sure than the rest.", "The remaining notes are on the crystal's structure and ground state.", "The magnetic order is undecided, since the lowest states are too close to rank with confidence.", "The gap depends on the order: in r²SCAN+rVV10 and on the same k-points, another state, with opposed spins and no net moment, has a gap that is 0.19 eV wider."]}, "run_times": {"this_property": ["r²SCAN+rVV10 single point, 1621 runs (spin-polarised): from 47 s (60 atoms, 48 k-points) to 8.5 min (120 atoms, 24 k-points) on 16 vCPUs, summing to 69 h.", "PBEsol+U single point, 3 runs (60 atoms, spin-polarised): from 17 s (16 k-points) to 2.2 min (56 k-points) on 16 vCPUs, summing to 3.1 min.", "PBEsol+U search for the lowest filling of the orbitals (60 atoms, 6 k-points, spin-polarised, light settings): 14 s on 16 vCPUs (AMD EPYC).", "PBEsol+U relaxation (60 atoms, 16 k-points, spin-polarised, 11 steps): 2.5 min on 16 vCPUs (Intel Xeon).", "PBEsol+U single point with band energies, 2 runs (60 atoms, 56 k-points, spin-polarised): 1.7 min (bands at 75 k-points) and 3.4 min (bands at 30 k-points) on 16 vCPUs.", "PBEsol+U DFPT permittivity and Born charges with their ground state (60 atoms, 24 k-points, further k-points of its own for the field's response, spin-polarised): 3.2 min on 16 vCPUs (AMD EPYC).", "phonopy, phonon spectrum and thermal properties from given force constants (60 atoms): 31 s on 4 vCPUs (AMD EPYC).", "phonopy, phonon density of states from given force constants (60 atoms): 9 s on 4 vCPUs (AMD EPYC).", "phonopy, phonon dispersion from given force constants (60 atoms): 3 s on 4 vCPUs (AMD EPYC).", "Together these used 1112 vCPU-hours."]}}